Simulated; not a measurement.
{"formula": "ScPtSb", "space_group": "F-43m", "property": "band gap", "method": {"name": "HSE06, without phonons or spin–orbit coupling, but for the values that name the coupling", "program": "dft", "known_error": "In our tests on nine compounds of Pd, Pt or Ir without moments, none an oxide, fluoride or chloride, HSE06 missed the measured gap by 0.3 eV on average, either way."}, "notes": ["The change that spin–orbit coupling makes to the gap is from HSE06 made self-consistent with it."], "values": {"band_gap_eV": 0.94, "gap_type": "indirect", "valence_top_at": "Γ", "conduction_bottom_at": "X", "least_direct_gap_eV": 1.31, "least_direct_gap_at": "Γ", "band_gap_with_spin_orbit_eV": 0.78, "least_direct_gap_with_spin_orbit_eV": 1.12}, "structure": {"cell": {"a": 6.352}, "sites": [["Sc", "4a", 0, 0, 0], ["Pt", "4c", 0.25, 0.25, 0.25], ["Sb", "4b", 0.5, 0.5, 0.5]], "relaxed_in": "r²SCAN", "starting_structure": "a calculated one from the Materials Project"}, "ground_state": {"method": "r²SCAN", "program": "dft", "energy_above_hull_meV_per_atom": 0, "band_gap_eV": 0.75, "band_gap_with_spin_orbit_eV": 0.59, "magnetic_order": "none"}, "run_times": {"this_property": ["HSE06 single point (3 atoms, 6×6×6 k-mesh): 6 s on 16 vCPUs (AMD EPYC).", "HSE06 single point with band energies (3 atoms, 4×4×4 k-mesh, bands at 1 k-point): 4 s on 16 vCPUs (AMD EPYC).", "HSE06+SOC single point with band energies (3 atoms, 4×4×4 k-mesh, bands at 1 k-point): 19 s on 16 vCPUs (AMD EPYC).", "Together these used 7.7 vCPU-minutes."]}}